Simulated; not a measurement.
{"formula": "SiAs2", "space_group": "Pa-3", "property": "relaxed structure and ground state", "method": {"name": "HSEsol", "program": "dft", "in_general": "The crystal is relaxed with density functional theory in a plane-wave PAW code, using HSEsol, a hybrid of PBEsol with a quarter of exact exchange at short range, with spin. DFT starts from a learned potential's guess (PET-MAD or PET-OMat) where that lies near the starting structure, and from the starting structure too where the guess goes far. A few collinear magnetic orders are tried wherever a moment survives, and the relaxation keeps the starting symmetry unless such an order lowers it. All this is at 0 K, for perfectly ordered crystals, without zero-point energy, spin–orbit coupling, a Hubbard U or long-range dispersion forces. Here r²SCAN relaxes each crystal first and searches its magnetic orders. HSEsol then relaxes it again on a coarser k-mesh, and its energy is corrected to the usual mesh by the change that r²SCAN shows between the two. In HSE06, where we tested it, that leaves an error of about 2 meV per atom in an insulator, and up to 20 in a metal. Where both functionals give a crystal no moments and a gap of over 0.15 eV, and r²SCAN shows that the coarser mesh displaces its structure, that is corrected in the same way.", "caveats": ["HSEsol keeps HSE06's screening length, which HSE06's authors chose partly by its agreement with 13 solids' measured band gaps."]}, "notes": ["HSEsol began from r²SCAN's result, and ran on a coarser k-mesh. Its energy is corrected to the usual mesh by the change that r²SCAN shows between the two, which in a metal leaves it uncertain by 5 to 20 meV per atom."], "structure": {"cell": {"a": 5.979}, "sites": [["Si", "4a", 0, 0, 0], ["As", "8c", 0.385, 0.385, 0.385]], "relaxed_in": "HSEsol", "starting_structure": "a calculated one from the Materials Project", "before_relaxation": {"space_group": "Pa-3", "cell": {"a": 6.104}, "sites": [["Si", "4a", 0, 0, 0], ["As", "8c", 0.3843, 0.3843, 0.3843]]}}, "values": {"volume_Å3_per_atom": 17.81, "density_g_per_cm3": 5.53, "formation_energy_eV_per_atom": -0.026, "band_gap_eV": 0.0, "magnetic_order": "none"}, "notes_on_the_results": {"notes": ["Relaxed SiAs₂: space group Pa-3, 12 atoms in the primitive cell, 17.81 Å³ per atom, 5.53 g/cm³", "Neighbours: Si has 6 As at 2.50 Å [SiAs₆ octahedron, angles 86 to 94°]. As has 1 As at 2.38 Å and 3 Si at 2.50 Å.", "Formation energy: −0.026 eV per atom, from Si (space group Fd-3m) and black As (space group Cmce; HSEsol puts this form 19 meV per atom lower than grey As).", "Magnetism: no moments.", "r²SCAN had relaxed the crystal to 18.50 Å³ per atom.", "Band gap (HSEsol): none, so it is a metal."]}, "run_times": {"this_calculation": ["r²SCAN single point, 6 runs (12 atoms): from 4 s (54 k-points) to 17 s (432 k-points) on 4 vCPUs (AMD EPYC), summing to 53 s.", "r²SCAN relaxation (12 atoms, 250 k-points, 5 steps): 6 s on 16 vCPUs (AMD EPYC).", "HSEsol relaxation (12 atoms, 54 k-points, 4 steps): 2.0 min on 16 vCPUs (Intel Xeon).", "Together these used 37 vCPU-minutes."]}}